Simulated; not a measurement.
{"formula": "Gd4TiO4Se4", "space_group": "C2/m", "property": "lattice thermal conductivity", "of": {"temperature_K": 300}, "method": {"name": "harmonic phonons by finite displacements in r²SCAN", "program": "Our DFT code for the forces and phonopy 4.13 for the interpolation, with our own scripts for the force constants and sums", "known_error": "In our tests of r²SCAN, 11 of 136 crystals with a measured structure had an imaginary mode, and in 7 crystals whose lowest mode was at 20i to 73i cm⁻¹, VASP's lay within 9 cm⁻¹ of it."}, "notes": ["Its magnetic state has less symmetry than its space group, as has any distortion that comes with it, which can split modes, and where it makes two kinds of one named point, the softer is listed.", "Wavevectors q are in the reciprocal axes of the conventional cell.", "The remaining notes are on the crystal's structure and ground state.", "r²SCAN can choose the wrong magnetic order, or give one to a crystal that really has none."], "caution": "Some of these results are doubtful; see the notes after them.", "values": {"conductivity_W_per_m_K": null}, "structure": {"cell": {"a": 15.881, "b": 3.761, "c": 9.699, "beta": 117.85}, "sites": [["Gd", "4i", 0.2233, 0, 0.3258], ["Gd", "4i", 0.475, 0, 0.6689], ["Ti", "2a", 0, 0, 0], ["O", "4i", 0.0517, 0, 0.2204], ["O", "4i", 0.3172, 0, 0.5901], ["Se", "4i", 0.116, 0, 0.6322], ["Se", "4i", 0.3793, 0, 0.984]], "relaxed_in": "r²SCAN", "starting_structure": "a measured one from the Crystallography Open Database"}, "ground_state": {"method": "r²SCAN", "program": "our DFT code", "energy_above_hull_meV_per_atom": 0, "magnetic_order": "antiferromagnetic", "kind_of_order_is_decided_in_this_method": false}, "notes_on_the_results": {"notes": ["No conductivity was calculated, since the Boltzmann equation needs every phonon to be real.", "There are imaginary modes at 4 of the 8 wavevectors that were calculated. The lowest calculated mode is 111i cm⁻¹ at q = (0, 0, 1/2). It has 82% of its kinetic energy on Ti and 18% on Se, and moves the atoms mostly along b. Ti moves furthest. So the crystal would distort at 0 K, unless zero-point motion prevents it. Heat can make such a structure stable, which harmonic phonons can't show.", "The remaining notes are on the crystal's structure and ground state.", "The magnetic order is undecided, since the lowest states are too close to rank with confidence.", "At its size, the gap in r²SCAN is typically 20 to 40% too narrow, by our tests, and can be under half the real one."]}, "run_times": {"this_property": ["Our DFT code, r²SCAN single point, 190 runs (spin-polarised): from 1.9 min (26 atoms, 128 k-points) to 9.0 min (52 atoms, 64 k-points) on 16 vCPUs, summing to 18 h.", "Our DFT code, PBEsol single point, 3 runs (26 atoms, spin-polarised): from 21 s (3×3×3 k-mesh) to 58 s (96 k-points) on 16 vCPUs (AMD EPYC), summing to 2.2 min.", "Our DFT code, PBEsol relaxation (26 atoms, 45 k-points, spin-polarised, 6 steps): 50 s on 16 vCPUs (AMD EPYC).", "Our DFT code, PBEsol single point with band energies, 6 runs (26 atoms, 90 k-points, spin-polarised): from 47 s (bands at 15 k-points) to 2.4 min (bands at 176 k-points) on 16 vCPUs (AMD EPYC), summing to 7.9 min.", "Our DFT code, PBEsol DFPT permittivity and Born charges with their ground state (26 atoms, 90 k-points, 264-point k-mesh for the density and further k-points of its own for the field's response, spin-polarised): 27 min on 32 vCPUs (Intel Xeon).", "phonopy, phonon spectrum and thermal properties from given force constants (13 atoms): 7 s on 4 vCPUs (AMD EPYC).", "phonopy, phonon density of states from given force constants (13 atoms): 3 s on 4 vCPUs (AMD EPYC).", "Together these used 302 vCPU-hours."]}}